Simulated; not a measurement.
{"formula": "C8H9BCuF6N4", "space_group": "P4/nbm", "property": "Bader charges", "method": {"name": "r²SCAN+rVV10, with Bader's analysis of the density", "program": "our DFT code", "known_error": "In our tests on over 100 crystals, our DFT code's and VASP's mean charges of an element differed by 0.01 e in the median, and by about 0.3 e at most, in perchlorates, where our DFT code's match a calculation with all the electrons."}, "notes": ["Sites are numbered by element in the order of the structure's list, and are given only where an element's atoms differ by 0.05 e or more.", "A Bader charge is not an oxidation state: in a salt it's usually smaller, and in an alloy it also counts how the atoms share the space.", "Our own script averages the atoms' charges, and gives any maximum of the density on a bond between two like atoms of a non-metal or metalloid to those atoms.", "The remaining notes are on the crystal's structure and ground state.", "Without a U, the gap in r²SCAN+rVV10 of a compound with moments on an open d shell can be several times too narrow.", "r²SCAN+rVV10 can choose the wrong magnetic order, or give one to a crystal that really has none."], "structure": {"origin_choice": 2, "cell": {"a": 9.549, "c": 6.597}, "sites": [["Cu", "2a", 0.25, 0.25, 0], ["B", "2d", 0.75, 0.25, 0.5], ["C", "16n", 0.0087, 0.0938, 0.1512], ["N", "8i", 0.1013, 0.1013, 0], ["H", "2b", 0.25, 0.25, 0.5], ["H", "16n", 0.0167, 0.1698, 0.2723], ["F", "4g", 0.25, 0.25, 0.3298], ["F", "8m", 0.1646, 0.8354, 0.3781]], "relaxed_in": "r²SCAN+rVV10", "starting_structure": "a measured one from the Crystallography Open Database"}, "values": {"mean_charges_e": {"Cu": 1.22, "B": 2.51, "C": 0.57, "N": -1.31, "H": 0.23, "F": -0.85}, "charges_of_unlike_sites_e": {"H1": 0.74, "H2": 0.16, "F1": -0.81, "F2": -0.87}, "mean_basin_volumes_Å3": {"Cu": 8.8, "B": 1.0, "C": 9.9, "N": 12.2, "H": 4.9, "F": 16.9}}, "ground_state": {"method": "r²SCAN+rVV10", "program": "our DFT code", "energy_above_hull_meV_per_atom": 228, "magnetic_order": "antiferromagnetic"}, "notes_on_the_results": {"notes": ["The basins leave out 6% of the cell, where the density is under 0.001 electrons per bohr³."]}, "run_times": {"this_property": ["Our DFT code, r²SCAN+rVV10 single point with Bader charges (58 atoms, 72 k-points, spin-polarised): 1.9 min on 16 vCPUs (AMD EPYC)."]}}